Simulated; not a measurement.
{"formula": "LaGdOs2P2O2", "space_group": "P4mm", "property": "Mössbauer parameters", "of": {"nucleus": "189Os"}, "method": {"name": "r²SCAN", "program": "dft", "known_error": "These runs use the DFT code's usual PAW data, as the ground state did."}, "notes": ["The parameters are for atoms at rest. Velocities are for the γ ray of 36.2 keV. The coupling is eQVzz, for the ground level's tabulated quadrupole moment Q of +860 mb (Stone, IAEA, INDC(NDS)-0833, 2021).", "The hyperfine field rests on the calculated magnetic order, leaves out its orbital and dipolar parts, which can be as large, and isn't given as a value. It has hardly been tested at this nucleus, and may be several times off.", "The isomer shift is against a source of ¹⁸⁹Ir, from the density at the nucleus by a straight line that is fitted to the measured shifts of 5 sites. So few sites, none of them in an alloy, make the known error itself unsure, and three of them are complex ions, which we calculated in salts of our own choice. We haven't compared this nucleus's calculated couplings with measured ones.", "Spin–orbit coupling is left out, which can move the gradients at and beside Gd and Os. In our tests it moved some heavy elements' by next to nothing, and Bi's in Bi₂Se₃ by over half.", "The gradients are those of the magnetic state, whose order, uneven filling of the orbitals or slight distortion can give a site a gradient or an asymmetry that the structure's symmetry forbids.", "The remaining notes are on the crystal's structure and ground state.", "r²SCAN can choose the wrong magnetic order in a metal."], "caution": "The crystal's structure or ground state is in some doubt; see the notes after the results.", "values": {"sites": {"Os": {"isomer_shift_mm_per_s": 0.49, "quadrupole_coupling_mm_per_s": 16.43, "Vzz_1e21_V_per_m2": 23.1, "asymmetry": 0.04, "Vzz_axis": "along c", "contact_hyperfine_field_T": null}}}, "structure": {"cell": {"a": 4.024, "c": 8.277}, "sites": [["La", "1a", 0, 0, 0], ["Gd", "1b", 0.5, 0.5, 0.2822], ["Os", "2c", 0.5, 0, 0.6351], ["P", "1a", 0, 0, 0.4931], ["P", "1b", 0.5, 0.5, 0.7802], ["O", "2c", 0.5, 0, 0.1514]], "relaxed_in": "r²SCAN", "starting_structure": "a calculated one from the Open Quantum Materials Database"}, "ground_state": {"method": "r²SCAN", "program": "dft", "energy_above_hull_meV_per_atom": 3, "magnetic_order": "antiferromagnetic", "kind_of_order_is_decided_in_this_method": false}, "notes_on_the_results": {"notes": ["At Os the calculation gives a contact hyperfine field of zero.", "By Löwdin's projections in the DFT code, Os's d orbitals hold 7.27 electrons, and dxy + dx²−y² − (dxz + dyz)/2 − dz² is −0.29, with z along the axis of Vzz. These counts move charge from anions to cations, so they compare only between sites with like neighbours, and to about 0.03 electron. A positive imbalance makes Vzz more positive, but uneven p orbitals, which aren't counted, often outweigh it.", "The remaining notes are on the crystal's structure and ground state.", "The magnetic order is undecided, since the lowest states are too close to rank with confidence.", "The ground state's bands, in r²SCAN, touch or overlap only slightly, and that functional can close a real gap."]}, "run_times": {"this_property": ["r²SCAN single point with electric field gradients (16 atoms, 720 k-points, spin-polarised): 6.4 min on 4 vCPUs (Intel Xeon).", "r²SCAN single point with electric field gradients on a coarser k-mesh as a check (16 atoms, 360 k-points, spin-polarised): 1.9 min on 4 vCPUs (Intel Xeon).", "r²SCAN single point (16 atoms, 360 k-points, spin-polarised): 38 s on 16 vCPUs (AMD EPYC).", "Together these used 43 vCPU-minutes."]}}